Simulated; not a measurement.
{"formula": "Hf2Co17", "space_group": "R-3m", "property": "Bader charges", "method": {"name": "r²SCAN, with Bader's analysis of the density", "program": "our DFT code", "known_error": "In our tests on over 100 crystals, our DFT code's and VASP's mean charges of an element differed by 0.01 e in the median, and by about 0.3 e at most, in perchlorates, where our DFT code's match a calculation with all the electrons."}, "notes": ["Sites are numbered by element in the order of the structure's list, and are given only where an element's atoms differ by 0.05 e or more.", "A Bader charge is not an oxidation state: in a salt it's usually smaller, and in an alloy it also counts how the atoms share the space.", "Our own script averages the atoms' charges, and gives any maximum of the density on a bond between two like atoms of a non-metal or metalloid to those atoms.", "Electrons between the atoms, as in an electride, count as an atom's unless the density has a maximum there.", "The values leave out spin–orbit coupling.", "The remaining notes are on the crystal's structure and ground state.", "r²SCAN puts the magnetic metals Cr, Fe and Co too low in energy beside many of their compounds, so one that has been made can seem unstable, most of all where that element is among its competing phases.", "r²SCAN can give a metal moments that are too large, or that the real one lacks, and can choose the wrong order."], "values": {"mean_charges_e": {"Hf": 1.73, "Co": -0.2}, "charges_of_unlike_sites_e": {"Co1": -0.04, "Co2": -0.18, "Co3": -0.21, "Co4": -0.26}, "mean_basin_volumes_Å3": {"Hf": 13.6, "Co": 11.8}}, "structure": {"cell": {"a": 8.095, "c": 12.004}, "sites": [["Hf", "6c", 0, 0, 0.3405], ["Co", "6c", 0, 0, 0.0959], ["Co", "9d", 0.5, 0, 0.5], ["Co", "18f", 0.3033, 0, 0], ["Co", "18h", 0.1654, 0.8346, 0.4883]], "relaxed_in": "r²SCAN", "starting_structure": "a calculated one from the Alexandria database"}, "ground_state": {"method": "r²SCAN", "program": "our DFT code", "energy_above_hull_meV_per_atom": 39, "magnetic_order": "ferromagnetic"}, "run_times": {"this_property": ["Our DFT code, r²SCAN single point with Bader charges (19 atoms, 400 k-points, spin-polarised): 5.2 min on 16 vCPUs (Intel Xeon)."]}}